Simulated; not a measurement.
{"formula": "Li4MnNb2WO12", "space_group": "P1", "property": "magnetic ground state among collinear orders", "method": {"name": "r²SCAN+U (U = 1.7 eV on Mn and 3 eV on W)", "program": "dft", "known_error": "On oxides and halides with a U in our tests, it told rightly whether a magnet has a net moment or is an antiferromagnet in 158 of 184, missed measured ordered moments by 0.3 μB on average, and gave an order to 10 of 11 that really have none. Its competing phases and elements may have used any of our builds. Put on one zero, their energies agreed within 0.13 meV per atom in nine of ten, but about one magnetic run in fifty ended in another state."}, "notes": ["The moments are spins alone, and a site's is that within a sphere whose radius is about 0.4 of its atom's shortest bond.", "The values with spin–orbit coupling rest on a further run, with no atom moved and the spins started along c. All the others leave it out.", "In our tests on oxides, the gap in r²SCAN with a U missed measured ones by 0.5 eV on average, and was about as often too wide as too narrow."], "caution": "Some of these results are doubtful; see the notes after them.", "structure": {"cell": {"a": 5.058, "b": 5.403, "c": 7.388, "alpha": 95.08, "beta": 90.04, "gamma": 90.44}, "sites": [["Li", "1a", 0, 0, 0], ["Li", "1a", 0.0057, 0.9917, 0.4639], ["Li", "1a", 0.4979, 0.5412, -0.0106], ["Li", "1a", 0.5077, 0.6668, 0.3862], ["Mn", "1a", 0.0022, 0.598, 0.1856], ["Nb", "1a", -0.0005, 0.5566, 0.6846], ["Nb", "1a", 0.5112, 0.1131, 0.2063], ["W", "1a", 0.5069, 0.0752, 0.7044], ["O", "1a", 0.1166, 0.6081, 0.9345], ["O", "1a", 0.1998, 0.8983, 0.2422], ["O", "1a", 0.1881, 0.2691, 0.6188], ["O", "1a", 0.31, 0.416, 0.2355], ["O", "1a", 0.3173, 0.7936, 0.6205], ["O", "1a", 0.37, 0.099, 0.9322], ["O", "1a", 0.6306, 0.0969, 0.4495], ["O", "1a", 0.6705, 0.4084, 0.7497], ["O", "1a", 0.7064, 0.7954, 0.1307], ["O", "1a", 0.8098, 0.2999, 0.123], ["O", "1a", 0.8118, 0.919, 0.7509], ["O", "1a", 0.8891, 0.6153, 0.4342]], "relaxed_in": "r²SCAN+U (U = 1.7 eV on Mn and 3 eV on W)", "starting_structure": "a calculated one from the Materials Project"}, "values": {"magnetic_order": "antiferromagnetic", "kind_of_order_is_decided_in_this_method": true, "net_moment_μB_per_formula_unit": 0.0, "site_moments_μB": {"Mn": [2.6, -2.6]}, "with_spin_orbit": {"sizes_of_spin_moments_μB": {"Mn": 2.6}}, "without_it_on_the_same_k_points": {"sizes_of_spin_moments_μB": {"Mn": 2.6}}, "list_of_orders": [{"order": "the ground state's order (spins opposed in all of the Mn–Mn pairs at 5.06 Å, all at 5.40 Å and none at 7.39 Å)", "energy_meV_per_magnetic_atom": -3.0}, {"order": "spins opposed in all of the Mn–Mn pairs at 5.06 Å, all at 5.40 Å and all at 7.39 Å", "energy_meV_per_magnetic_atom": -2.7}, {"order": "spins opposed in all of the Mn–Mn pairs at 5.06 Å, none at 5.40 Å and none at 7.39 Å", "energy_meV_per_magnetic_atom": -0.9}, {"order": "spins opposed in none of the Mn–Mn pairs at 5.06 Å, all at 5.40 Å and none at 7.39 Å", "energy_meV_per_magnetic_atom": -0.7}, {"order": "parallel spins", "energy_meV_per_magnetic_atom": 0}]}, "ground_state": {"method": "r²SCAN+U", "program": "dft", "energy_above_hull_meV_per_atom": 43}, "notes_on_the_results": {"notes": ["By their coarse meshes of k-points, the list's energies can be several meV off.", "The crystal's relaxation moved far from the starting structure.", "Spins are opposed in all of the Mn–Mn pairs at 5.06 Å and in all at 5.40 Å. The spins form alternating (1 −1 0) layers, 3.7 Å apart.", "This is the lowest state found from nine collinear starts. The list's distances and energies, per Mn, are from rougher runs with fewer k-points, on the structure relaxed from parallel spins. With the full k-points, and relaxed only where that promised a gain, this state lies 3.0 meV per Mn below parallel spins. Relaxing this order promised next to no gain, so its structure is the one to which the parallel start relaxed. The list leaves out further states, from −0.7 up."]}}